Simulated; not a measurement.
{"formula": "Sc3MnGa3Ge2", "space_group": "P-62m", "property": "plasma frequency and Fermi velocity", "method": {"name": "r²SCAN", "program": "The DFT code and BoltzTraP2 26.3.1", "known_error": "In our tests on 28 metals, its plasma frequencies missed the measured ones by 13% in the median and were mostly too high, most of all in the magnets Fe and FeSn, at 1.7 and 2.6 times the measured."}, "notes": ["BoltzTraP2 interpolated the bands from 70 irreducible k-points. The sums over the Fermi surface are at 300 K, without spin–orbit coupling. The plasma frequency is Drude's, unscreened. All electrons are taken to have one mean free path λ, which isn't calculated. Correlations that make electrons heavier are left out.", "These are the figures of the magnetic order that is given, and can change much with that order.", "The remaining notes are on the crystal's structure and ground state.", "r²SCAN can give a metal moments that are too large, or that the real one lacks, and can choose the wrong order."], "structure": {"cell": {"a": 6.739, "c": 3.965}, "sites": [["Sc", "3f", 0.4153, 0, 0], ["Mn", "1a", 0, 0, 0], ["Ga", "3g", 0.7585, 0, 0.5], ["Ge", "2d", "1/3", "2/3", 0.5]], "relaxed_in": "r²SCAN", "starting_structure": "a calculated one from the Alexandria database"}, "values": {"plasma_frequency_eV": 1.9, "rms_fermi_velocity_1e5_m_per_s": 2.01, "resistivity_times_mean_free_path_1e-16_ohm_m2": 31.1, "lowest_plasma_frequency_eV": 1.71, "highest_plasma_frequency_eV": 2.22, "resistivity_times_mean_free_path_along_best_axis_1e-16_ohm_m2": 23.8, "resistivity_times_mean_free_path_along_worst_axis_1e-16_ohm_m2": 36.6}, "ground_state": {"method": "r²SCAN", "program": "dft", "energy_above_hull_meV_per_atom": 25, "magnetic_order": "antiferromagnetic"}, "notes_on_the_results": {"notes": ["The plasma frequency is 1.71 eV in the ab plane and 2.22 along c, with a root mean square of 1.90. On their own k-mesh, these sums have 0.59 states per eV and atom at the Fermi level.", "The resistivity times λ is 36.6 × 10⁻¹⁶ Ω m² in the ab plane and 23.8 along c, with a harmonic mean of 31.1."]}, "run_times": {"this_property": ["r²SCAN single point with band energies, 3 runs (18 atoms, 448 k-points, spin-polarised): from 33 s (bands at 32 k-points) to 2.6 min (bands at 320 k-points) on 16 vCPUs (AMD EPYC), summing to 4.0 min.", "BoltzTraP2, band interpolation and Boltzmann transport, 2 runs (18 atoms, 16 bands): 4 s (32 irreducible k-points) and 4 s (70 irreducible k-points) on 4 vCPUs (AMD EPYC).", "Together these used 64 vCPU-minutes."]}}